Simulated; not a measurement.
{"formula": "KMo5O13", "space_group": "P2_1", "property": "electric field gradients and quadrupole couplings", "method": {"name": "r²SCAN+U (U = 2.7 eV on Mo)", "program": "dft", "known_error": "In our tests on 74 crystals, none a known magnet or with a U, 83 quadrupole couplings lay typically 10% from the measured ones, but small ones can be far off, and in four salts with nearly degenerate d orbitals Fe's Mössbauer splittings were mostly 1.6 to 3 times too large."}, "notes": ["The gradients are for atoms at rest. Vzz is the tensor's principal value of largest size. A coupling is the size of eQVzz/h, for the isotope's tabulated quadrupole moment Q (Stone, IAEA, INDC(NDS)-0833, 2021). A site's number counts its element's sites in the structure's order.", "The gradients are those of the magnetic state, whose order, uneven filling of the orbitals or slight distortion can give a site a gradient or an asymmetry that the structure's symmetry forbids. Where it makes a site's atoms differ, the largest is given. An NQR line leaves out the hyperfine field of that order, which would split it.", "The remaining notes are on the crystal's structure and ground state.", "The gap in r²SCAN+U may be too narrow, but a U on Mo or W can also open a gap in a crystal that is really a metal.", "r²SCAN+U can choose the wrong magnetic order, or give one to a crystal that really has none.", "With a U, an order of the d orbitals can distort a crystal far more than it really does."], "caution": "Some of these results are doubtful; see the notes after them.", "values": {"sites": {"K": {"Vzz_1e21_V_per_m2": -3.23, "asymmetry": 0.39, "Vzz_axis": "along b", "isotope": "39K", "quadrupole_coupling_size_MHz": 4.72, "highest_NQR_line_MHz": 2.42}, "Mo1": {"Vzz_1e21_V_per_m2": -14.7, "asymmetry": 0.68, "isotope": "95Mo", "quadrupole_coupling_size_MHz": 7.83, "highest_NQR_line_MHz": 2.18}, "Mo2": {"Vzz_1e21_V_per_m2": 7.21, "asymmetry": 0.98, "isotope": "95Mo", "quadrupole_coupling_size_MHz": 3.83, "highest_NQR_line_MHz": 1.02}, "Mo3": {"Vzz_1e21_V_per_m2": -14.8, "asymmetry": 0.91, "isotope": "95Mo", "quadrupole_coupling_size_MHz": 7.88, "highest_NQR_line_MHz": 2.12}, "Mo4": {"Vzz_1e21_V_per_m2": -11.1, "asymmetry": 0.53, "isotope": "95Mo", "quadrupole_coupling_size_MHz": 5.9, "highest_NQR_line_MHz": 1.69}, "Mo5": {"Vzz_1e21_V_per_m2": 2.78, "asymmetry": 0.77, "isotope": "95Mo", "quadrupole_coupling_size_MHz": 1.48, "highest_NQR_line_MHz": 0.407}, "O1": {"Vzz_1e21_V_per_m2": 4.32, "asymmetry": 0.26, "isotope": "17O", "quadrupole_coupling_size_MHz": 2.68, "highest_NQR_line_MHz": 0.792}, "O2": {"Vzz_1e21_V_per_m2": 4.92, "asymmetry": 0.42, "isotope": "17O", "quadrupole_coupling_size_MHz": 3.05, "highest_NQR_line_MHz": 0.885}, "O3": {"Vzz_1e21_V_per_m2": 3.1, "asymmetry": 0.48, "isotope": "17O", "quadrupole_coupling_size_MHz": 1.92, "highest_NQR_line_MHz": 0.552}, "O4": {"Vzz_1e21_V_per_m2": 1.47, "asymmetry": 0.7, "isotope": "17O", "quadrupole_coupling_size_MHz": 0.908, "highest_NQR_line_MHz": 0.252}, "O5": {"Vzz_1e21_V_per_m2": 4.44, "asymmetry": 0.43, "isotope": "17O", "quadrupole_coupling_size_MHz": 2.75, "highest_NQR_line_MHz": 0.798}, "O6": {"Vzz_1e21_V_per_m2": -4.83, "asymmetry": 0.41, "isotope": "17O", "quadrupole_coupling_size_MHz": 2.99, "highest_NQR_line_MHz": 0.87}, "O7": {"Vzz_1e21_V_per_m2": -3.67, "asymmetry": 0.46, "isotope": "17O", "quadrupole_coupling_size_MHz": 2.27, "highest_NQR_line_MHz": 0.657}, "O8": {"Vzz_1e21_V_per_m2": -4.9, "asymmetry": 0.56, "isotope": "17O", "quadrupole_coupling_size_MHz": 3.03, "highest_NQR_line_MHz": 0.862}, "O9": {"Vzz_1e21_V_per_m2": -4.0, "asymmetry": 0.77, "isotope": "17O", "quadrupole_coupling_size_MHz": 2.48, "highest_NQR_line_MHz": 0.68}, "O10": {"Vzz_1e21_V_per_m2": -2.8, "asymmetry": 0.95, "isotope": "17O", "quadrupole_coupling_size_MHz": 1.73, "highest_NQR_line_MHz": 0.462}, "O11": {"Vzz_1e21_V_per_m2": 1.85, "asymmetry": 0.45, "isotope": "17O", "quadrupole_coupling_size_MHz": 1.14, "highest_NQR_line_MHz": 0.331}, "O12": {"Vzz_1e21_V_per_m2": 1.61, "asymmetry": 0.59, "isotope": "17O", "quadrupole_coupling_size_MHz": 0.998, "highest_NQR_line_MHz": 0.283}, "O13": {"Vzz_1e21_V_per_m2": 2.81, "asymmetry": 0.58, "isotope": "17O", "quadrupole_coupling_size_MHz": 1.74, "highest_NQR_line_MHz": 0.494}}}, "structure": {"cell": {"a": 5.576, "b": 16.884, "c": 5.611, "beta": 107.46}, "sites": [["K", "2a", 0.1301, 0, 0.3578], ["Mo", "2a", 0.014, 0.7497, 0.4846], ["Mo", "2a", 0.2262, 0.3818, 0.2715], ["Mo", "2a", 0.2422, 0.6055, 0.2632], ["Mo", "2a", 0.3752, 0.18, 0.1215], ["Mo", "2a", 0.3959, 0.8216, 0.1076], ["O", "2a", 0.0001, 0.3588, 0.4915], ["O", "2a", 0.0179, 0.6407, 0.4837], ["O", "2a", 0.0694, 0.1189, 0.9936], ["O", "2a", 0.0701, 0.878, 0.9923], ["O", "2a", 0.2036, 0.5, 0.2923], ["O", "2a", 0.2159, 0.2596, 0.2846], ["O", "2a", 0.2346, 0.741, 0.2643], ["O", "2a", 0.2991, 0.2514, 0.8105], ["O", "2a", 0.3159, 0.7499, 0.7991], ["O", "2a", 0.4298, 0.6105, 0.0523], ["O", "2a", 0.4481, 0.3885, 0.0577], ["O", "2a", 0.4889, 0.3781, 0.5715], ["O", "2a", 0.4967, 0.6184, 0.5549]], "relaxed_in": "r²SCAN+U (U = 2.7 eV on Mo)", "starting_structure": "a measured one from the Crystallography Open Database"}, "ground_state": {"method": "r²SCAN+U", "program": "dft", "energy_above_hull_meV_per_atom": 49, "magnetic_order": "ferromagnetic"}, "notes_on_the_results": {"notes": ["Where the asymmetry is near 1, Vzz's sign and axis say little.", "The remaining notes are on the crystal's structure and ground state.", "The crystal's relaxation began in space group Cmcm with 38 atoms in the primitive cell, and didn't keep that symmetry.", "The gap depends on the magnetic order: on the k-points of the final runs in r²SCAN+U, an order with opposed spins at +18.0 meV per magnetic atom has a gap about 0.5 eV wider than the given order's.", "The electrons with a U may settle in several states, and this is the lowest that a search found in this cell.", "A U works against bonds between atoms of Mo or W, and favours moments in their place. In this crystal, atoms of Mo or W have moments, and their polyhedra share edges or faces. Not all such neighbours really bond. But if these do, their moments, their couplings and the gap may be false, and a form with shorter bonds may be more stable. An oxide may also seem much more stable than it is: of 36 with such moments, the U lowered the energy above the hull in 28, and by over 100 meV per atom in 11."]}, "run_times": {"this_property": ["r²SCAN+U single point with electric field gradients (76 atoms, 64 k-points, spin-polarised): 15 min on 16 vCPUs (AMD EPYC)."]}}